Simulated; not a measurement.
{"formula": "K2Sc2As2O", "space_group": "I4/mmm", "property": "refractive index and optical absorption", "method": {"name": "r²SCAN by independent particles, moved to HSE06's gap, without excitons, local fields, phonons or spin–orbit coupling", "program": "dft", "known_error": "In our tests on 54 crystals with direct gaps over 1.2 eV, it missed the refractive index measured below the gap by 3% on average, while Abbe numbers were about a quarter too high, and absorption near the edge was often only half the measured."}, "caution": "Some of these results are doubtful; see the notes after them.", "values": {"refractive_index_at_long_wavelengths": 3.0, "electronic_permittivity": 8.99, "refractive_index_at_589_nm": 2.98, "refractive_index_at_589_nm_by_polarisation": {"across c": 2.94, "along c": 3.11}, "birefringence_at_long_wavelengths": 0.431, "birefringence_at_589_nm": 0.179, "abbe_number": null, "onset_of_direct_absorption_at_1_per_μm_eV": 0.76, "onset_above_band_gap_eV": 0.16, "onset_of_direct_absorption_at_10_per_μm_eV": 1.98, "direct_absorption_at_589_nm_per_μm": 13, "efficiency_of_an_ideal_solar_cell_0.5_μm_thick_by_direct_absorption_percent": 17.2}, "structure": {"cell": {"a": 4.36, "c": 16.939}, "sites": [["K", "4e", 0, 0, 0.1795], ["Sc", "4c", 0, 0.5, 0], ["As", "4e", 0, 0, 0.3935], ["O", "2a", 0, 0, 0]], "relaxed_in": "r²SCAN", "starting_structure": "a calculated one from the Alexandria database"}, "ground_state": {"method": "r²SCAN", "program": "dft", "energy_above_hull_meV_per_atom": 3, "magnetic_order": "none"}, "notes_on_the_results": {"notes": ["Every transition is moved up by 0.48 eV, which makes the least direct gap 0.74 eV, as in HSE06. The band gap in HSE06 is 0.60 eV, and without phonons nothing is absorbed between the two.", "The transition across r²SCAN's least direct gap, at Γ, is forbidden or nearly so: its Kane energy 2|p|²/m is under 0.01 eV. The first transition at that point whose mean Kane energy is 1 eV or more lies 0.07 eV higher.", "Some polarisation reaches 1 per μm at 0.75 eV, and at 1.44 eV all of them do, a spread of 0.69 eV. By axis, it is first reached at 0.75 eV across c and 1.44 eV along c.", "Up to 8 eV, the mean ε₂, smoothed by 0.1 eV, has peaks of 4.8 at 0.9 eV, 9.3 at 3.9 eV, 9.3 at 4.9 eV and 4.6 at 7.2 eV.", "Light of 589 nm lies above the direct gap, so the index there is the real part of a complex one, which we haven't tested and which can change fast with the wavelength. The mean index rises by 0.0174 from 656 to 486 nm, for an Abbe number of 114.2, which doesn't count, since the crystal absorbs at or near those wavelengths.", "Sunlight (AM1.5G) offers 62.3 mA/cm² above the band gap of 0.60 eV, of which a film 500 nm thick on a mirror, with no reflection at its front, absorbs 57.2 by direct transitions. With only the radiative loss of a perfect absorber with that gap, a film's efficiency would be 17.2%. That is as uncertain as the absorption near the edge.", "The shift exceeds the gap that it corrects, so the strength of the absorption near the edge is uncertain.", "Spin–orbit coupling, which is left out, narrows the least direct gap by 0.06 eV, and may move the onsets by as much.", "The onsets share the error of HSE06's gap. In our tests on 27 semiconductors to which it gave under 1 eV, HSE06 missed the measured gap by 0.2 eV on average.", "The remaining notes are on the crystal's structure and ground state.", "In r²SCAN, a gap as narrow as this crystal's is often half the real one, or less."]}, "run_times": {"this_property": ["HSE06 single point with band energies, 2 runs (7 atoms, 147 k-points): 12 s (bands at 3 k-points) and 16 s (bands at 1 k-point) on 16 vCPUs.", "r²SCAN single point with independent-particle optics (7 atoms, 243 k-points, 79 bands, k·p interpolation between the k-points): 33 s on 4 vCPUs (Intel Xeon).", "r²SCAN single point with independent-particle optics (7 atoms, 243 k-points, 1 k-point for the optics, 20 empty bands): 8 s on 4 vCPUs (Intel Xeon).", "Together these used 10 vCPU-minutes."]}}